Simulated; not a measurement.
{"formula": "Zr2Fe3Ga", "space_group": "P6_3/mmc", "property": "altermagnetism and spin splitting", "method": {"name": "r²SCAN", "program": "dft", "known_error": "Its classing of a given order agreed with a second analysis for all 137 antiferromagnets in our tests, so it is as sure as the calculated order and structure."}, "notes": ["The remaining notes are on the crystal's structure and ground state.", "r²SCAN puts the magnetic metals Cr, Fe and Co too low in energy beside many of their compounds, so one that has been made can seem unstable, most of all where that element is among its competing phases.", "r²SCAN can give a metal moments that are too large, or that the real one lacks, and can choose the wrong order."], "structure": {"cell": {"a": 5.046, "c": 8.258}, "sites": [["Zr", "4f", "1/3", "2/3", 0.0629], ["Fe", "6h", 0.8284, 0.6568, 0.25], ["Ga", "2a", 0, 0, 0]], "relaxed_in": "r²SCAN", "starting_structure": "a calculated one from the Materials Project"}, "values": {"is_altermagnet": false, "largest_spin_moment_within_a_sphere_μB": 2.45, "best_other_order_less_best_altermagnet_meV_per_magnetic_atom": -312}, "ground_state": {"method": "r²SCAN", "program": "dft", "energy_above_hull_meV_per_atom": 17, "magnetic_order": "antiferromagnetic"}, "notes_on_the_results": {"notes": ["In the calculated order, spins are parallel out to 4.37 Å, and opposed in all of the Fe–Fe pairs at 4.39 Å and in all at 5.03 Å. The real crystal's pattern can be another.", "It isn't an altermagnet, since an inversion takes one spin's atoms to the other's, which makes the two spins' bands the same at every k-point. Of the orders that were searched, the best altermagnet lies 312 meV per Fe higher. That compares the best order of each sort on the structure and k-points of the search's rougher runs, and so leaves out what each gains by relaxing."]}}